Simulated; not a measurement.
{"material": "ZrNi on InP(001)", "family": "metallic compounds on III–V and II–VI semiconductors", "design": {"semiconductor": "InP", "face": "(001)", "contact": "ZrNi"}, "name": "ZrNi on InP(001)", "semiconductor": "InP", "semiconductor_face": "(001)", "contact": "ZrNi", "contact_structure": "relaxed from COD 2310219", "contact_space_group": "Cmcm", "spin": "none, so any magnetic order is left out", "terminating_element": null, "segregated_element": null, "method": "Periodic cells of alternating semiconductor and contact, each with two interfaces and its own orientation of the contact, which takes the strain. The learned potential PET-MAD chose each cell's endings and arrangement. Our DFT code then relaxed all but the semiconductor's middle in r²SCAN (PAW, 480 eV). A barrier joins r²SCAN's Fermi level to the bulk's HSE06 band edges through the electrostatic potential in that middle, with spin–orbit coupling in the valence edge. It and the interface energy are means of the cell's two interfaces. The interface energy is against the bulk semiconductor and the strained contact, whose strain energy is the learned potential's, at the chemical potentials given, which are in the middle of any range that is left free, and against the pure element for any added atoms. That with no reservoir has each cell at the potentials that favour it least, of those that the two crystals allow. A relaxation has settled once its forces are under 0.12 eV/Å and the next step promises under 0.03 eV, or once they are under 0.35 eV/Å and two steps have gained under 0.03 eV.", "check_against_measurements": {"summary": "This method failed its comparison with measurements on such contacts. Against 47 published barriers of cleanly laid contacts on III–V crystals, nearly all pure metals and two on an antimony-covered face, it was 0.30 eV off (root mean square), and 0.19 eV too low on average. The difference between two contacts on one crystal was 0.22 eV off, which is worse than the 0.17 eV of predicting none, though the difference between two semiconductors under one metal did beat that. These compounds, the ordered alloys and interface energies are unchecked. So these values are this method's, and aren't known to be a real contact's.", "properties": {}}, "notes": ["every interface is clean and at 0 K; the search lets the outer 3 to 4 Å of each crystal mix, which for a reactive metal can take up most or all of the contact, as that may be only 11 Å thick", "the search is short and can miss the lowest arrangement, and the barriers have no image lowering or band bending", "the k-mesh is shifted to leave out the zone's centre, so states at a band's very edge aren't sampled; a negative barrier means that the Fermi level lies in the band, and its size is rough", "VASP supplied the band edges' small steps from the k-mesh to the true extrema, and the spin–orbit shift"], "caution": "Some of these results are doubtful; see the notes after them.", "electron_barrier_eV": 0.4, "hole_barrier_eV": 0.93, "hse06_band_gap_eV": 1.34, "interface_energy_J_per_m2": -0.71, "interface_energy_with_no_reservoir_J_per_m2": -0.13, "values_are": "means over the cells", "cells_without_a_result": 0, "barrier_standard_error_eV": 0.09, "barrier_standard_error_is": "from these cells' scatter", "chemical_potentials_against_the_elements_eV": {"In": -0.38, "P": -0.38, "Zr": -0.46, "Ni": -0.46}, "cells": [{"contact_face": "(010)", "contact_strains_percent": [3.9, -4.7], "area_angstrom2": 104.6, "formula": "In50Ni32P56Zr48", "electron_barrier_eV": 0.38, "hole_barrier_eV": 0.95, "interface_energy_J_per_m2": -0.81, "rough_electron_barriers_at_the_semiconductors_upper_and_lower_faces_from_the_field_in_its_middle_eV": [0.29, 0.48], "k_mesh": [4, 2, 1], "largest_force_eV_per_angstrom": 0.049, "relaxation_settled": true, "thickest_mixed_layer_angstrom": 0.0, "contact_atoms": 80, "contact_atoms_over_3.6_angstrom_from_the_semiconductors": 50, "structure_from_the_learned_potential": {"lattice_angstrom": [[-8.349, 0.0, 0.0], [-4.174, -12.523, 0.0], [-2.334, 0.204, 38.84]], "species": ["Ni", "Ni", "Ni", "Ni", "Ni", "Ni", "Ni", "Ni", "Zr", "Zr", "Zr", "Zr", "Zr", "Zr", "Zr", "Zr", "Zr", "Zr", "Zr", "Zr", "Zr", "Zr", "Zr", "Zr", "P", "P", "P", "P", "P", "P", "P", "In", "In", "In", "In", "In", "In", "In", "P", "P", "P", "P", "P", "P", "In", "In", "In", "In", "In", "In", "P", "P", "P", "P", "P", "P", "In", "In", "In", "In", "In", "In", "P", "P", "P", "P", "P", "P", "In", "In", "In", "In", "In", "In", "P", "P", "P", "P", "P", "P", "In", "In", "In", "In", "In", "In", "P", "P", "P", "P", "P", "P", "In", "In", "In", "In", "In", "In", "P", "P", "P", "P", "P", "P", "In", "In", "In", "In", "In", "In", "P", "P", "P", "P", "P", "P", "In", "In", "In", "In", "In", "In", "In", "P", "P", "P", "P", "P", "P", "P", "Zr", "Zr", "Zr", "Zr", "Zr", "Zr", "Zr", "Zr", "Zr", "Zr", "Zr", "Zr", "Zr", "Zr", "Zr", "Zr", "Ni", "Ni", "Ni", "Ni", "Ni", "Ni", "Ni", "Ni", "Ni", "Ni", "Ni", "Ni", "Ni", "Ni", "Ni", "Ni", "Zr", "Zr", "Zr", "Zr", "Zr", "Zr", "Zr", "Zr", "Zr", "Zr", "Zr", "Zr", "Zr", "Zr", "Zr", "Zr", "Ni", "Ni", "Ni", "Ni", "Ni", "Ni", "Ni", "Ni"], "cartesian_positions_angstrom": [[-6.267, -10.217, -16.157], [-9.954, -11.697, -16.105], [-4.735, -2.345, -16.054], [-7.308, -7.004, -16.074], [-10.962, -8.596, -16.101], [-3.666, -5.504, -16.03], [-8.367, -3.878, -16.002], [-1.078, -0.781, -16.035], [-8.604, -9.364, -15.604], [-3.463, -0.03, -15.554], [-4.965, -7.833, -15.541], [-3.928, -10.95, -15.538], [-2.416, -3.144, -15.458], [-9.652, -6.222, -15.468], [-5.991, -4.679, -15.441], [-7.053, -1.54, -15.429], [-6.329, -10.268, -13.438], [-10.813, -8.484, -13.352], [-9.916, -11.616, -13.335], [-1.193, -0.874, -13.292], [-8.341, -3.89, -13.255], [-7.274, -7.066, -13.28], [-3.715, -5.553, -13.121], [-4.712, -2.3, -13.084], [-8.531, -9.341, -12.882], [-4.931, -8.056, -12.858], [-7.652, -12.488, -12.838], [-2.357, -3.197, -12.7], [-6.044, -4.679, -12.678], [-9.586, -6.207, -12.654], [-7.12, -1.379, -12.629], [-4.004, -10.832, -11.821], [-5.513, -6.207, -10.367], [-9.77, -10.484, -10.284], [-2.904, -2.111, -10.277], [-6.675, -10.478, -10.294], [-2.563, -6.218, -10.227], [-5.848, -2.061, -10.187], [-10.358, -8.345, -8.928], [-6.202, -8.294, -8.954], [-6.271, -4.205, -8.882], [-2.111, -4.129, -8.867], [-2.175, -0.07, -8.865], [-10.447, -12.512, -8.796], [-8.281, -8.244, -7.423], [-8.358, -4.157, -7.407], [-4.134, -8.417, -7.43], [-4.196, -4.199, -7.336], [-4.201, 0.002, -7.289], [-0.052, -0.04, -7.408], [-8.349, -6.218, -5.9], [-8.351, -2.097, -5.903], [-4.168, -6.321, -5.921], [-4.176, -2.11, -5.872], [-8.338, -10.365, -5.929], [-4.182, -10.475, -5.925], [-6.262, -10.436, -4.428], [-6.262, -6.262, -4.428], [-10.436, -10.436, -4.428], [-2.087, -6.262, -4.428], [-2.087, -2.087, -4.428], [-6.262, -2.087, -4.428], [-6.262, -8.349, -2.952], [-6.262, -4.174, -2.952], [-10.436, -8.349, -2.952], [-2.087, -4.174, -2.952], [-6.262, -12.524, -2.952], [-10.436, -12.524, -2.952], [0.0, 0.0, -1.476], [-4.174, -8.349, -1.476], [-4.174, 0.0, -1.476], [-8.349, -8.349, -1.476], [-8.349, -4.174, -1.476], [-4.174, -4.174, -1.476], [-4.174, -10.436, 0.0], [-4.174, -6.262, 0.0], [-8.349, -10.436, 0.0], [-8.349, -6.262, 0.0], [-8.349, -2.087, 0.0], [-4.174, -2.087, 0.0], [-6.262, -2.087, 1.476], [-10.436, -10.436, 1.476], [-2.087, -2.087, 1.476], [-6.262, -10.436, 1.476], [-6.262, -6.262, 1.476], [-2.087, -6.262, 1.476], [-10.436, -12.524, 2.952], [-10.436, -8.349, 2.952], [-6.262, -12.524, 2.952], [-6.262, -8.349, 2.952], [-6.262, -4.174, 2.952], [-2.087, -4.174, 2.952], [-4.174, -4.174, 4.428], [-4.174, 0.0, 4.428], [-8.349, -4.174, 4.428], [0.0, 0.0, 4.428], [-4.174, -8.349, 4.428], [-8.349, -8.349, 4.428], [-4.206, -2.083, 5.898], [-8.371, -10.431, 5.954], [-8.361, -2.08, 5.887], [-4.149, -10.448, 5.954], [-4.158, -6.263, 5.912], [-8.339, -6.271, 5.883], [-2.052, -6.31, 7.361], [-2.103, -2.054, 7.322], [-6.27, -6.259, 7.356], [-6.296, -2.05, 7.368], [-10.437, -10.429, 7.496], [-6.261, -10.441, 7.402], [-2.041, -4.178, 8.764], [-6.146, -8.335, 8.853], [-6.341, -4.17, 8.843], [-2.178, -0.014, 8.898], [-10.382, -8.31, 8.997], [-6.32, -0.029, 8.998], [-4.086, -3.799, 10.17], [-4.214, -0.867, 10.252], [-8.458, -0.591, 10.314], [-4.149, -7.533, 10.33], [-8.214, -8.071, 10.392], [-8.509, -3.64, 10.422], [-6.202, -5.331, 11.5], [-3.916, -11.542, 12.641], [-8.649, -10.023, 12.683], [-3.296, -0.479, 12.76], [-9.794, -6.831, 12.788], [-2.219, -3.754, 12.817], [-5.057, -8.387, 12.804], [-6.914, -2.272, 12.924], [-4.486, -2.785, 13.088], [-3.735, -5.996, 13.121], [-0.958, -1.436, 13.195], [-7.482, -7.715, 13.24], [-10.998, -9.187, 13.265], [-9.915, -12.316, 13.283], [-6.254, -10.748, 13.302], [-8.323, -4.578, 13.398], [-3.928, -11.563, 15.479], [-2.349, -3.718, 15.518], [-4.977, -8.368, 15.494], [-9.737, -6.863, 15.511], [-3.358, -0.58, 15.507], [-8.627, -9.969, 15.493], [-6.99, -2.158, 15.553], [-5.959, -5.244, 15.557], [-9.909, -12.316, 16.044], [-10.987, -9.216, 16.039], [-7.344, -7.556, 16.053], [-6.265, -10.744, 16.041], [-1.015, -1.385, 16.074], [-3.679, -6.032, 16.086], [-4.658, -2.922, 16.113], [-8.333, -4.527, 16.111], [-8.088, -11.526, 17.7], [-4.45, -9.98, 17.694], [-9.156, -8.414, 17.706], [-6.508, -3.736, 17.756], [-2.852, -2.123, 17.748], [-7.564, -0.562, 17.724], [-5.5, -6.806, 17.72], [-1.836, -5.279, 17.746], [-5.211, -1.353, 18.307], [-5.742, -12.313, 18.28], [-10.447, -10.759, 18.266], [-7.846, -6.061, 18.31], [-4.154, -4.476, 18.337], [-8.868, -2.926, 18.314], [-6.788, -9.17, 18.255], [-3.153, -7.627, 18.287], [-8.088, -11.547, 20.519], [-4.439, -9.962, 20.505], [-9.131, -8.388, 20.517], [-6.53, -3.713, 20.582], [-2.863, -2.131, 20.596], [-7.587, -0.59, 20.545], [-5.482, -6.822, 20.547], [-1.819, -5.242, 20.585], [-5.226, -1.386, 21.119], [-5.753, -12.32, 21.136], [-10.445, -10.77, 21.052], [-7.826, -6.031, 21.125], [-4.171, -4.477, 21.164], [-8.879, -2.918, 21.159], [-6.777, -9.195, 21.08], [-3.127, -7.563, 21.097]]}, "structure_relaxed_in_r2scan": {"lattice_angstrom": [[-8.349, 0.0, 0.0], [-4.174, -12.523, 0.0], [-2.367, 0.213, 38.859]], "species": ["Ni", "Ni", "Ni", "Ni", "Ni", "Ni", "Ni", "Ni", "Zr", "Zr", "Zr", "Zr", "Zr", "Zr", "Zr", "Zr", "Zr", "Zr", "Zr", "Zr", "Zr", "Zr", "Zr", "Zr", "P", "P", "P", "P", "P", "P", "P", "In", "In", "In", "In", "In", "In", "In", "P", "P", "P", "P", "P", "P", "In", "In", "In", "In", "In", "In", "P", "P", "P", "P", "P", "P", "In", "In", "In", "In", "In", "In", "P", "P", "P", "P", "P", "P", "In", "In", "In", "In", "In", "In", "P", "P", "P", "P", "P", "P", "In", "In", "In", "In", "In", "In", "P", "P", "P", "P", "P", "P", "In", "In", "In", "In", "In", "In", "P", "P", "P", "P", "P", "P", "In", "In", "In", "In", "In", "In", "P", "P", "P", "P", "P", "P", "In", "In", "In", "In", "In", "In", "In", "P", "P", "P", "P", "P", "P", "P", "Zr", "Zr", "Zr", "Zr", "Zr", "Zr", "Zr", "Zr", "Zr", "Zr", "Zr", "Zr", "Zr", "Zr", "Zr", "Zr", "Ni", "Ni", "Ni", "Ni", "Ni", "Ni", "Ni", "Ni", "Ni", "Ni", "Ni", "Ni", "Ni", "Ni", "Ni", "Ni", "Zr", "Zr", "Zr", "Zr", "Zr", "Zr", "Zr", "Zr", "Zr", "Zr", "Zr", "Zr", "Zr", "Zr", "Zr", "Zr", "Ni", "Ni", "Ni", "Ni", "Ni", "Ni", "Ni", "Ni"], "cartesian_positions_angstrom": [[-6.232, -10.224, -16.154], [-9.924, -11.711, -16.094], [-4.716, -2.364, -16.07], [-7.288, -7.018, -16.097], [-10.933, -8.576, -16.111], [-3.647, -5.481, -16.058], [-8.342, -3.877, -16.042], [-1.05, -0.758, -16.05], [-8.585, -9.353, -15.578], [-3.443, -0.049, -15.53], [-4.934, -7.819, -15.51], [-3.881, -10.935, -15.51], [-2.376, -3.146, -15.433], [-9.616, -6.214, -15.423], [-5.995, -4.694, -15.422], [-7.039, -1.552, -15.378], [-6.284, -10.269, -13.422], [-10.782, -8.493, -13.28], [-9.903, -11.627, -13.302], [-1.183, -0.908, -13.252], [-8.331, -3.906, -13.216], [-7.247, -7.062, -13.233], [-3.678, -5.545, -13.115], [-4.698, -2.301, -13.057], [-8.49, -9.355, -12.92], [-4.89, -8.059, -12.851], [-7.626, -12.483, -12.843], [-2.353, -3.212, -12.707], [-6.012, -4.672, -12.699], [-9.571, -6.218, -12.658], [-7.114, -1.362, -12.621], [-4.008, -10.859, -11.775], [-5.532, -6.188, -10.377], [-9.793, -10.473, -10.297], [-2.907, -2.112, -10.285], [-6.764, -10.476, -10.34], [-2.578, -6.213, -10.244], [-5.867, -2.047, -10.209], [-10.379, -8.339, -8.925], [-6.213, -8.288, -8.973], [-6.279, -4.188, -8.884], [-2.112, -4.126, -8.867], [-2.167, -0.07, -8.888], [-10.464, -12.51, -8.792], [-8.286, -8.236, -7.442], [-8.361, -4.155, -7.404], [-4.149, -8.41, -7.442], [-4.199, -4.194, -7.343], [-4.199, -0.002, -7.316], [-0.064, -0.048, -7.408], [-8.35, -6.22, -5.897], [-8.353, -2.098, -5.893], [-4.173, -6.312, -5.916], [-4.177, -2.104, -5.87], [-8.34, -10.368, -5.935], [-4.187, -10.468, -5.927], [-6.262, -10.436, -4.428], [-6.262, -6.262, -4.428], [-10.436, -10.436, -4.428], [-2.087, -6.262, -4.428], [-2.087, -2.087, -4.428], [-6.262, -2.087, -4.428], [-6.262, -8.349, -2.952], [-6.262, -4.174, -2.952], [-10.436, -8.349, -2.952], [-2.087, -4.174, -2.952], [-6.262, -12.524, -2.952], [-10.436, -12.524, -2.952], [0.0, 0.0, -1.476], [-4.174, -8.349, -1.476], [-4.174, 0.0, -1.476], [-8.349, -8.349, -1.476], [-8.349, -4.174, -1.476], [-4.174, -4.174, -1.476], [-4.174, -10.436, 0.0], [-4.174, -6.262, 0.0], [-8.349, -10.436, 0.0], [-8.349, -6.262, 0.0], [-8.349, -2.087, 0.0], [-4.174, -2.087, 0.0], [-6.262, -2.087, 1.476], [-10.436, -10.436, 1.476], [-2.087, -2.087, 1.476], [-6.262, -10.436, 1.476], [-6.262, -6.262, 1.476], [-2.087, -6.262, 1.476], [-10.436, -12.524, 2.952], [-10.436, -8.349, 2.952], [-6.262, -12.524, 2.952], [-6.262, -8.349, 2.952], [-6.262, -4.174, 2.952], [-2.087, -4.174, 2.952], [-4.174, -4.174, 4.428], [-4.174, 0.0, 4.428], [-8.349, -4.174, 4.428], [0.0, 0.0, 4.428], [-4.174, -8.349, 4.428], [-8.349, -8.349, 4.428], [-4.192, -2.081, 5.89], [-8.369, -10.43, 5.939], [-8.357, -2.08, 5.89], [-4.137, -10.452, 5.942], [-4.141, -6.262, 5.909], [-8.338, -6.271, 5.878], [-2.038, -6.312, 7.38], [-2.101, -2.059, 7.345], [-6.258, -6.259, 7.342], [-6.278, -2.037, 7.364], [-10.424, -10.443, 7.496], [-6.253, -10.451, 7.38], [-2.04, -4.181, 8.788], [-6.103, -8.343, 8.818], [-6.344, -4.161, 8.815], [-2.196, -0.005, 8.898], [-10.346, -8.327, 8.996], [-6.298, -0.034, 9.003], [-4.11, -3.887, 10.203], [-4.207, -0.9, 10.278], [-8.46, -0.629, 10.276], [-4.116, -7.533, 10.312], [-8.158, -8.018, 10.351], [-8.487, -3.649, 10.452], [-6.281, -5.438, 11.48], [-3.934, -11.539, 12.621], [-8.677, -10.029, 12.701], [-3.3, -0.466, 12.811], [-9.833, -6.827, 12.825], [-2.187, -3.739, 12.856], [-5.099, -8.337, 12.849], [-6.903, -2.283, 12.953], [-4.455, -2.754, 13.021], [-3.777, -6.004, 13.083], [-0.948, -1.392, 13.162], [-7.536, -7.736, 13.209], [-11.034, -9.216, 13.23], [-9.942, -12.313, 13.274], [-6.254, -10.722, 13.309], [-8.3, -4.573, 13.394], [-3.924, -11.551, 15.455], [-2.365, -3.708, 15.508], [-4.998, -8.38, 15.484], [-9.782, -6.892, 15.506], [-3.344, -0.565, 15.497], [-8.67, -9.988, 15.47], [-6.991, -2.134, 15.55], [-5.949, -5.216, 15.54], [-9.913, -12.323, 16.103], [-11.008, -9.214, 16.095], [-7.358, -7.534, 16.076], [-6.274, -10.729, 16.077], [-1.019, -1.39, 16.095], [-3.687, -6.018, 16.092], [-4.666, -2.902, 16.143], [-8.34, -4.532, 16.121], [-8.09, -11.515, 17.744], [-4.456, -9.988, 17.745], [-9.165, -8.415, 17.734], [-6.513, -3.725, 17.774], [-2.852, -2.127, 17.778], [-7.573, -0.564, 17.765], [-5.5, -6.784, 17.736], [-1.847, -5.269, 17.764], [-5.212, -1.348, 18.321], [-5.746, -12.309, 18.299], [-10.456, -10.76, 18.295], [-7.853, -6.059, 18.299], [-4.165, -4.469, 18.342], [-8.87, -2.925, 18.319], [-6.792, -9.165, 18.268], [-3.166, -7.625, 18.305], [-8.09, -11.523, 20.552], [-4.451, -9.957, 20.537], [-9.139, -8.384, 20.537], [-6.545, -3.703, 20.604], [-2.866, -2.114, 20.616], [-7.6, -0.584, 20.573], [-5.493, -6.804, 20.574], [-1.835, -5.242, 20.592], [-5.237, -1.368, 21.132], [-5.759, -12.3, 21.157], [-10.454, -10.757, 21.074], [-7.84, -6.03, 21.121], [-4.182, -4.462, 21.162], [-8.889, -2.912, 21.159], [-6.782, -9.172, 21.101], [-3.136, -7.569, 21.092]]}}, {"contact_face": "(010)", "contact_strains_percent": [3.4, -4.2], "area_angstrom2": 104.6, "formula": "In48Ni34P56Zr47", "electron_barrier_eV": 0.57, "hole_barrier_eV": 0.76, "interface_energy_J_per_m2": -0.82, "rough_electron_barriers_at_the_semiconductors_upper_and_lower_faces_from_the_field_in_its_middle_eV": [0.72, 0.43], "k_mesh": [4, 2, 1], "largest_force_eV_per_angstrom": 0.083, "relaxation_settled": true, "thickest_mixed_layer_angstrom": 1.6, "contact_atoms": 81, "contact_atoms_over_3.6_angstrom_from_the_semiconductors": 47, "structure_from_the_learned_potential": {"lattice_angstrom": [[8.349, 0.0, 0.0], [0.0, 12.523, 0.0], [2.268, -1.258, 38.397]], "species": ["Ni", "Ni", "Ni", "Ni", "Ni", "Ni", "Ni", "Ni", "Zr", "Zr", "Zr", "Zr", "Zr", "Zr", "Zr", "Zr", "P", "P", "Zr", "Zr", "Zr", "Zr", "Zr", "Zr", "Ni", "P", "P", "P", "P", "P", "Zr", "In", "In", "In", "In", "In", "In", "P", "P", "P", "P", "P", "P", "In", "In", "In", "In", "In", "In", "P", "P", "P", "P", "P", "P", "In", "In", "In", "In", "In", "In", "P", "P", "P", "P", "P", "P", "In", "In", "In", "In", "In", "In", "P", "P", "P", "P", "P", "P", "In", "In", "In", "In", "In", "In", "P", "P", "P", "P", "P", "P", "In", "In", "In", "In", "In", "In", "P", "P", "P", "P", "P", "P", "In", "In", "In", "In", "In", "In", "P", "P", "P", "P", "P", "P", "In", "In", "In", "In", "In", "In", "Ni", "P", "P", "P", "P", "P", "P", "P", "Zr", "Zr", "Zr", "Zr", "Zr", "Zr", "Zr", "Zr", "Zr", "Zr", "Zr", "Zr", "Zr", "Zr", "Zr", "Zr", "Ni", "Ni", "Ni", "Ni", "Ni", "Ni", "Ni", "Ni", "Ni", "Ni", "Ni", "Ni", "Ni", "Ni", "Ni", "Ni", "Zr", "Zr", "Zr", "Zr", "Zr", "Zr", "Zr", "Zr", "Zr", "Zr", "Zr", "Zr", "Zr", "Zr", "Zr", "Zr", "Ni", "Ni", "Ni", "Ni", "Ni", "Ni", "Ni", "Ni"], "cartesian_positions_angstrom": [[4.015, 8.512, -15.992], [8.177, 8.543, -15.98], [8.182, 11.648, -15.794], [4.015, 11.678, -15.761], [8.167, 5.507, -15.745], [8.177, 2.286, -15.715], [4.006, 5.486, -15.721], [4.004, 2.302, -15.669], [6.086, 10.1, -15.288], [6.111, 3.893, -15.196], [1.905, 0.687, -15.194], [1.881, 3.899, -15.186], [6.11, 0.687, -15.182], [1.939, 10.105, -15.204], [1.912, 7.044, -15.182], [6.098, 7.047, -15.077], [3.95, 8.735, -13.761], [8.288, 8.692, -13.733], [4.009, 2.213, -12.988], [3.893, 5.589, -12.973], [8.188, 2.214, -12.91], [8.139, 11.322, -12.968], [8.214, 5.676, -12.925], [4.08, 11.334, -12.91], [6.054, 9.181, -12.855], [1.957, 0.424, -12.576], [6.073, 3.939, -12.54], [1.901, 3.914, -12.532], [6.086, 0.483, -12.529], [5.939, 7.031, -12.362], [1.989, 8.48, -12.122], [6.613, 10.302, -10.515], [1.61, 10.837, -10.48], [1.682, 6.072, -10.404], [1.419, 2.138, -10.223], [6.749, 2.01, -10.188], [6.964, 6.205, -10.117], [2.1, 8.438, -9.163], [6.246, 12.373, -8.895], [2.048, 4.174, -8.788], [6.258, 4.117, -8.8], [2.036, 0.1, -8.789], [6.353, 8.338, -8.846], [4.188, 12.509, -7.391], [4.165, 4.182, -7.354], [4.153, 8.352, -7.524], [-0.066, 12.491, -7.333], [-0.026, 4.173, -7.276], [0.099, 8.384, -7.427], [4.174, 2.074, -5.907], [4.163, 6.305, -5.943], [4.163, 10.399, -5.946], [-0.009, 2.061, -5.872], [0.019, 6.308, -5.904], [0.018, 10.414, -5.885], [6.262, 10.436, -4.428], [6.262, 2.087, -4.428], [6.262, 6.262, -4.428], [2.087, 10.436, -4.428], [2.087, 2.087, -4.428], [2.087, 6.262, -4.428], [6.262, 0.0, -2.952], [6.262, 4.174, -2.952], [6.262, 8.349, -2.952], [2.087, 0.0, -2.952], [2.087, 4.174, -2.952], [2.087, 8.349, -2.952], [0.0, 8.349, -1.476], [0.0, 12.524, -1.476], [0.0, 4.174, -1.476], [4.174, 8.349, -1.476], [4.174, 12.524, -1.476], [4.174, 4.174, -1.476], [0.0, 10.436, 0.0], [0.0, 2.087, 0.0], [0.0, 6.262, 0.0], [4.174, 10.436, 0.0], [4.174, 2.087, 0.0], [4.174, 6.262, 0.0], [2.087, 6.262, 1.476], [2.087, 10.436, 1.476], [2.087, 2.087, 1.476], [6.262, 6.262, 1.476], [6.262, 10.436, 1.476], [6.262, 2.087, 1.476], [2.087, 8.349, 2.952], [2.087, 0.0, 2.952], [2.087, 4.174, 2.952], [6.262, 8.349, 2.952], [6.262, 0.0, 2.952], [6.262, 4.174, 2.952], [4.174, 4.174, 4.428], [4.174, 8.349, 4.428], [4.174, 12.524, 4.428], [0.0, 4.174, 4.428], [0.0, 8.349, 4.428], [0.0, 0.0, 4.428], [4.157, 6.272, 5.861], [4.154, 10.434, 5.992], [4.176, 2.077, 5.852], [0.02, 6.272, 5.862], [0.019, 10.434, 5.992], [-0.004, 2.077, 5.852], [6.26, 2.066, 7.31], [6.263, 6.283, 7.285], [6.26, 10.466, 7.496], [2.085, 2.048, 7.302], [2.088, 6.312, 7.364], [2.086, 10.375, 7.582], [2.088, 4.16, 8.698], [6.263, 4.181, 8.703], [6.26, 8.268, 8.889], [2.079, 0.083, 8.949], [6.253, 0.104, 8.962], [2.086, 8.213, 9.086], [0.002, 1.017, 10.232], [4.147, 1.016, 10.235], [4.166, 4.197, 10.201], [0.005, 4.198, 10.202], [4.306, 7.42, 10.373], [8.213, 7.425, 10.376], [6.265, 7.795, 12.506], [6.276, 1.081, 12.735], [2.1, 10.759, 12.735], [2.101, 7.269, 12.694], [6.276, 10.047, 12.769], [2.101, 4.133, 12.711], [6.275, 4.217, 12.773], [2.101, 0.672, 12.869], [4.125, 2.529, 12.962], [0.074, 2.532, 12.962], [4.169, 5.731, 12.967], [0.035, 5.73, 12.964], [8.09, 11.949, 13.275], [4.464, 11.95, 13.276], [0.287, 8.924, 13.234], [3.912, 8.927, 13.238], [6.28, 7.302, 15.176], [2.105, 4.147, 15.38], [6.276, 4.172, 15.387], [2.1, 7.275, 15.41], [6.279, 1.053, 15.472], [2.1, 1.05, 15.485], [2.104, 10.458, 15.484], [6.276, 10.408, 15.511], [0.008, 5.742, 15.898], [4.196, 5.749, 15.896], [0.015, 2.604, 15.985], [4.189, 2.597, 15.984], [4.183, 8.85, 15.958], [0.022, 8.855, 15.958], [4.2, 12.003, 16.033], [0.004, 11.999, 16.032], [2.101, 8.856, 17.613], [6.276, 8.786, 17.565], [2.102, 12.0, 17.672], [6.273, 12.012, 17.683], [2.098, 2.639, 17.652], [6.275, 2.623, 17.649], [2.101, 5.71, 17.572], [6.274, 5.788, 17.519], [4.204, 10.422, 18.211], [0.0, 10.425, 18.208], [4.192, 1.053, 18.235], [0.01, 1.05, 18.234], [4.205, 4.179, 18.153], [-0.003, 4.181, 18.159], [4.194, 7.285, 18.134], [0.008, 7.283, 18.135], [2.103, 8.874, 20.352], [6.28, 8.873, 20.35], [2.11, 12.009, 20.437], [6.269, 12.014, 20.468], [2.091, 2.618, 20.44], [6.28, 2.613, 20.462], [2.104, 5.716, 20.354], [6.272, 5.71, 20.348], [4.197, 10.422, 20.983], [0.011, 10.456, 20.962], [4.189, 1.06, 21.032], [0.01, 1.04, 21.03], [4.188, 4.186, 20.998], [0.007, 4.213, 21.013], [4.192, 7.303, 20.94], [0.015, 7.254, 20.93]]}, "structure_relaxed_in_r2scan": {"lattice_angstrom": [[8.349, 0.0, 0.0], [0.0, 12.523, 0.0], [2.29, -1.243, 38.428]], "species": ["Ni", "Ni", "Ni", "Ni", "Ni", "Ni", "Ni", "Ni", "Zr", "Zr", "Zr", "Zr", "Zr", "Zr", "Zr", "Zr", "P", "P", "Zr", "Zr", "Zr", "Zr", "Zr", "Zr", "Ni", "P", "P", "P", "P", "P", "Zr", "In", "In", "In", "In", "In", "In", "P", "P", "P", "P", "P", "P", "In", "In", "In", "In", "In", "In", "P", "P", "P", "P", "P", "P", "In", "In", "In", "In", "In", "In", "P", "P", "P", "P", "P", "P", "In", "In", "In", "In", "In", "In", "P", "P", "P", "P", "P", "P", "In", "In", "In", "In", "In", "In", "P", "P", "P", "P", "P", "P", "In", "In", "In", "In", "In", "In", "P", "P", "P", "P", "P", "P", "In", "In", "In", "In", "In", "In", "P", "P", "P", "P", "P", "P", "In", "In", "In", "In", "In", "In", "Ni", "P", "P", "P", "P", "P", "P", "P", "Zr", "Zr", "Zr", "Zr", "Zr", "Zr", "Zr", "Zr", "Zr", "Zr", "Zr", "Zr", "Zr", "Zr", "Zr", "Zr", "Ni", "Ni", "Ni", "Ni", "Ni", "Ni", "Ni", "Ni", "Ni", "Ni", "Ni", "Ni", "Ni", "Ni", "Ni", "Ni", "Zr", "Zr", "Zr", "Zr", "Zr", "Zr", "Zr", "Zr", "Zr", "Zr", "Zr", "Zr", "Zr", "Zr", "Zr", "Zr", "Ni", "Ni", "Ni", "Ni", "Ni", "Ni", "Ni", "Ni"], "cartesian_positions_angstrom": [[3.985, 8.459, -15.962], [8.144, 8.604, -15.936], [8.151, 11.601, -15.794], [3.982, 11.716, -15.782], [8.147, 5.446, -15.749], [8.157, 2.303, -15.751], [3.994, 5.485, -15.742], [3.982, 2.262, -15.706], [5.999, 10.097, -15.304], [6.066, 3.87, -15.167], [1.861, 0.694, -15.207], [1.896, 3.874, -15.162], [6.1, 0.705, -15.192], [1.961, 10.092, -15.189], [1.886, 7.028, -15.21], [6.112, 7.037, -15.085], [3.934, 8.69, -13.697], [8.314, 8.616, -13.653], [3.979, 2.217, -12.98], [3.807, 5.64, -12.945], [8.188, 2.205, -12.886], [8.026, 11.27, -12.995], [8.273, 5.69, -12.934], [4.114, 11.303, -12.901], [6.059, 9.219, -12.902], [1.918, 0.355, -12.634], [6.045, 3.98, -12.558], [1.9, 3.897, -12.529], [6.062, 0.491, -12.553], [5.943, 7.039, -12.401], [1.988, 8.45, -12.075], [6.612, 10.316, -10.493], [1.73, 10.877, -10.548], [1.74, 6.034, -10.402], [1.426, 2.146, -10.253], [6.742, 2.038, -10.22], [6.991, 6.212, -10.15], [2.082, 8.422, -9.159], [6.25, 12.408, -8.898], [2.058, 4.151, -8.771], [6.26, 4.143, -8.817], [2.045, 0.113, -8.796], [6.36, 8.338, -8.869], [4.193, 12.515, -7.39], [4.179, 4.187, -7.343], [4.153, 8.355, -7.547], [-0.06, 12.495, -7.344], [-0.031, 4.176, -7.279], [0.104, 8.387, -7.438], [4.178, 2.079, -5.904], [4.165, 6.315, -5.942], [4.164, 10.399, -5.95], [-0.009, 2.064, -5.873], [0.014, 6.312, -5.904], [0.016, 10.416, -5.89], [6.262, 10.436, -4.428], [6.262, 2.087, -4.428], [6.262, 6.262, -4.428], [2.087, 10.436, -4.428], [2.087, 2.087, -4.428], [2.087, 6.262, -4.428], [6.262, 0.0, -2.952], [6.262, 4.174, -2.952], [6.262, 8.349, -2.952], [2.087, 0.0, -2.952], [2.087, 4.174, -2.952], [2.087, 8.349, -2.952], [0.0, 8.349, -1.476], [0.0, 12.524, -1.476], [0.0, 4.174, -1.476], [4.174, 8.349, -1.476], [4.174, 12.524, -1.476], [4.174, 4.174, -1.476], [0.0, 10.436, 0.0], [0.0, 2.087, 0.0], [0.0, 6.262, 0.0], [4.174, 10.436, 0.0], [4.174, 2.087, 0.0], [4.174, 6.262, 0.0], [2.087, 6.262, 1.476], [2.087, 10.436, 1.476], [2.087, 2.087, 1.476], [6.262, 6.262, 1.476], [6.262, 10.436, 1.476], [6.262, 2.087, 1.476], [2.087, 8.349, 2.952], [2.087, 0.0, 2.952], [2.087, 4.174, 2.952], [6.262, 8.349, 2.952], [6.262, 0.0, 2.952], [6.262, 4.174, 2.952], [4.174, 4.174, 4.428], [4.174, 8.349, 4.428], [4.174, 12.524, 4.428], [0.0, 4.174, 4.428], [0.0, 8.349, 4.428], [0.0, 0.0, 4.428], [4.147, 6.27, 5.866], [4.159, 10.434, 5.995], [4.183, 2.075, 5.855], [0.031, 6.27, 5.866], [0.018, 10.434, 5.995], [-0.007, 2.075, 5.856], [6.262, 2.019, 7.318], [6.264, 6.239, 7.264], [6.263, 10.459, 7.502], [2.088, 2.046, 7.289], [2.089, 6.337, 7.383], [2.089, 10.37, 7.579], [2.09, 4.163, 8.69], [6.264, 4.136, 8.705], [6.266, 8.228, 8.858], [2.089, 0.089, 8.949], [6.263, 0.091, 9.025], [2.092, 8.237, 9.137], [0.044, 1.049, 10.224], [4.135, 1.049, 10.225], [4.167, 4.267, 10.184], [0.013, 4.266, 10.184], [4.341, 7.396, 10.357], [8.193, 7.397, 10.356], [6.273, 7.861, 12.558], [6.272, 1.259, 12.889], [2.098, 10.772, 12.723], [2.098, 7.185, 12.807], [6.273, 10.094, 12.719], [2.098, 4.308, 12.809], [6.272, 4.048, 12.783], [2.098, 0.684, 12.94], [3.942, 2.539, 12.92], [0.254, 2.538, 12.917], [4.351, 5.731, 12.952], [-0.155, 5.731, 12.95], [8.032, 12.003, 13.202], [4.513, 12.004, 13.198], [0.332, 8.937, 13.113], [3.865, 8.937, 13.113], [6.276, 7.329, 15.221], [2.099, 4.169, 15.431], [6.273, 4.168, 15.422], [2.098, 7.289, 15.443], [6.272, 1.07, 15.53], [2.097, 1.07, 15.513], [2.101, 10.477, 15.441], [6.27, 10.444, 15.454], [-0.009, 5.757, 15.945], [4.207, 5.76, 15.944], [0.014, 2.626, 16.047], [4.184, 2.626, 16.048], [4.177, 8.874, 15.953], [0.021, 8.88, 15.95], [4.2, 12.004, 16.059], [-0.003, 12.003, 16.06], [2.098, 8.889, 17.617], [6.274, 8.839, 17.592], [2.101, 11.978, 17.696], [6.271, 12.012, 17.696], [2.098, 2.658, 17.691], [6.276, 2.622, 17.712], [2.101, 5.732, 17.636], [6.273, 5.779, 17.579], [4.203, 10.42, 18.199], [-0.006, 10.427, 18.196], [4.169, 1.055, 18.248], [0.026, 1.049, 18.25], [4.206, 4.199, 18.186], [-0.006, 4.203, 18.189], [4.198, 7.315, 18.132], [-0.0, 7.312, 18.133], [2.092, 8.888, 20.395], [6.279, 8.88, 20.399], [2.114, 12.013, 20.487], [6.254, 12.023, 20.487], [2.083, 2.617, 20.498], [6.29, 2.613, 20.51], [2.109, 5.722, 20.43], [6.27, 5.71, 20.398], [4.191, 10.415, 21.005], [0.004, 10.474, 20.986], [4.19, 1.074, 21.035], [0.006, 1.036, 21.036], [4.186, 4.166, 21.029], [0.01, 4.21, 21.04], [4.191, 7.331, 20.972], [0.013, 7.265, 20.95]]}}, {"contact_face": "(111)", "contact_strains_percent": [3.2, -5.8], "area_angstrom2": 104.6, "formula": "In48Ni47P55Zr50", "electron_barrier_eV": 0.25, "hole_barrier_eV": 1.09, "interface_energy_J_per_m2": -0.51, "k_mesh": [4, 2, 1], "largest_force_eV_per_angstrom": 0.079, "relaxation_settled": true, "thickest_mixed_layer_angstrom": 3.0, "contact_atoms": 97, "contact_atoms_over_3.6_angstrom_from_the_semiconductors": 47, "structure_from_the_learned_potential": {"lattice_angstrom": [[8.349, 0.0, 0.0], [0.0, 12.523, 0.0], [-1.008, 1.92, 39.505]], "species": ["Zr", "Zr", "Zr", "Zr", "Zr", "Zr", "Zr", "Zr", "Ni", "Ni", "Ni", "Ni", "Ni", "Ni", "Ni", "P", "Ni", "P", "Zr", "Zr", "Zr", "Zr", "Zr", "Zr", "Zr", "Ni", "Ni", "P", "Ni", "P", "P", "Zr", "P", "Zr", "In", "In", "In", "In", "In", "In", "P", "P", "P", "P", "P", "P", "In", "In", "In", "In", "In", "In", "P", "P", "P", "P", "P", "P", "In", "In", "In", "In", "In", "In", "P", "P", "P", "P", "P", "P", "In", "In", "In", "In", "In", "In", "P", "P", "P", "P", "P", "P", "In", "In", "In", "In", "In", "In", "P", "P", "P", "P", "P", "P", "In", "In", "In", "In", "In", "In", "P", "P", "P", "P", "P", "P", "In", "In", "In", "In", "In", "In", "P", "P", "P", "P", "P", "P", "In", "In", "In", "In", "In", "Zr", "Zr", "P", "Zr", "P", "In", "Zr", "P", "P", "P", "Zr", "Zr", "Ni", "Zr", "Zr", "Ni", "Zr", "Ni", "Ni", "P", "P", "Ni", "Ni", "Ni", "Ni", "Ni", "Ni", "Ni", "Ni", "Zr", "Zr", "Zr", "Zr", "Zr", "Zr", "Zr", "Ni", "Ni", "Ni", "Ni", "Zr", "Ni", "Ni", "Ni", "Ni", "Zr", "Zr", "Zr", "Zr", "Zr", "Zr", "Zr", "Zr", "Ni", "Ni", "Ni", "Ni", "Ni", "Ni", "Ni", "Ni", "Zr", "Zr", "Zr", "Zr", "Zr", "Zr", "Zr", "Zr", "Ni", "Ni", "Ni", "Ni", "Ni", "Ni", "Ni", "Ni"], "cartesian_positions_angstrom": [[0.603, 4.354, -16.314], [4.769, 1.245, -16.33], [0.591, 10.643, -16.287], [4.793, 7.57, -16.265], [8.216, 1.317, -15.738], [4.247, 4.53, -15.766], [8.396, 7.713, -15.584], [4.136, 10.83, -15.627], [6.741, 5.658, -15.644], [2.501, 8.815, -15.638], [2.474, 2.491, -15.543], [6.59, 11.895, -15.5], [2.12, 4.591, -14.234], [4.549, 2.534, -14.138], [0.301, 11.972, -14.052], [0.119, 5.71, -13.872], [4.475, 8.9, -13.922], [1.058, 2.682, -13.802], [2.723, 6.936, -13.642], [6.937, 3.618, -13.577], [6.894, 9.942, -13.463], [2.71, 0.635, -13.419], [5.989, 6.777, -13.371], [1.876, 9.901, -13.234], [6.037, 0.506, -13.208], [0.147, 7.804, -12.938], [4.454, 4.645, -13.031], [4.33, 11.03, -12.929], [0.137, 1.417, -12.251], [0.251, 11.693, -11.914], [4.38, 2.402, -11.956], [2.296, 3.997, -11.724], [4.066, 6.129, -11.442], [4.478, 8.674, -11.259], [1.417, 7.024, -10.822], [6.688, 2.209, -10.504], [6.582, 10.667, -10.422], [6.756, 6.406, -10.444], [2.183, 10.472, -10.253], [1.712, 1.626, -10.195], [2.044, 4.074, -9.087], [6.13, 8.473, -8.915], [6.318, 0.159, -8.891], [6.346, 4.274, -9.0], [2.057, 8.359, -8.758], [2.136, 12.353, -8.59], [4.306, 12.556, -7.311], [4.164, 4.158, -7.595], [4.156, 8.303, -7.284], [-0.046, 12.53, -7.283], [0.026, 4.168, -7.466], [-0.092, 8.363, -7.365], [4.19, 2.156, -5.934], [4.174, 6.167, -5.942], [4.189, 10.434, -5.89], [0.007, 2.129, -5.902], [-0.006, 6.243, -5.944], [-0.022, 10.424, -5.877], [6.262, 10.436, -4.428], [6.262, 2.087, -4.428], [6.262, 6.262, -4.428], [2.087, 10.436, -4.428], [2.087, 2.087, -4.428], [2.087, 6.262, -4.428], [6.262, 0.0, -2.952], [6.262, 4.174, -2.952], [6.262, 8.349, -2.952], [2.087, 0.0, -2.952], [2.087, 4.174, -2.952], [2.087, 8.349, -2.952], [0.0, 8.349, -1.476], [0.0, 12.524, -1.476], [0.0, 4.174, -1.476], [4.174, 8.349, -1.476], [4.174, 12.524, -1.476], [4.174, 4.174, -1.476], [0.0, 10.436, 0.0], [0.0, 2.087, 0.0], [0.0, 6.262, 0.0], [4.174, 10.436, 0.0], [4.174, 2.087, 0.0], [4.174, 6.262, 0.0], [2.087, 6.262, 1.476], [2.087, 10.436, 1.476], [2.087, 2.087, 1.476], [6.262, 6.262, 1.476], [6.262, 10.436, 1.476], [6.262, 2.087, 1.476], [2.087, 8.349, 2.952], [2.087, 0.0, 2.952], [2.087, 4.174, 2.952], [6.262, 8.349, 2.952], [6.262, 0.0, 2.952], [6.262, 4.174, 2.952], [4.174, 4.174, 4.428], [4.174, 8.349, 4.428], [4.174, 12.524, 4.428], [0.0, 4.174, 4.428], [0.0, 8.349, 4.428], [0.0, 0.0, 4.428], [4.103, 6.264, 5.864], [4.128, 10.426, 5.944], [4.171, 2.095, 5.892], [-0.022, 6.268, 5.941], [0.07, 10.426, 5.892], [0.069, 2.09, 5.946], [6.258, 2.018, 7.323], [6.161, 6.263, 7.324], [6.319, 10.394, 7.276], [2.173, 2.138, 7.474], [2.086, 6.318, 7.392], [2.058, 10.534, 7.512], [6.321, 4.139, 8.705], [6.101, 12.405, 8.764], [6.043, 8.37, 8.78], [2.16, 0.097, 9.022], [1.974, 8.329, 9.043], [2.238, 4.303, 9.037], [8.24, 0.835, 9.971], [7.962, 7.706, 10.323], [-0.029, 4.256, 10.344], [4.124, 9.173, 10.46], [4.495, 4.124, 10.498], [2.339, 6.424, 10.917], [5.927, 11.599, 11.222], [0.092, 10.851, 11.617], [2.554, 12.116, 11.644], [4.638, 1.246, 11.593], [5.16, 6.677, 11.888], [6.866, 2.457, 12.262], [1.059, 1.585, 12.35], [1.366, 8.204, 12.853], [2.208, 4.67, 12.958], [8.189, 5.827, 13.005], [7.266, 8.965, 13.066], [1.348, 10.358, 13.501], [3.835, 8.906, 13.593], [3.635, 2.62, 13.572], [5.319, 0.476, 13.628], [7.892, 12.426, 13.808], [2.464, 6.668, 13.759], [0.846, 3.13, 13.832], [5.724, 10.784, 13.926], [6.1, 4.269, 13.922], [2.005, 0.585, 14.098], [3.591, 11.382, 14.191], [6.055, 6.736, 14.268], [4.145, 5.175, 14.204], [7.777, 10.396, 15.363], [7.765, 4.171, 15.464], [3.752, 0.957, 15.645], [3.798, 7.206, 15.665], [6.2, 2.173, 15.762], [1.922, 5.078, 15.724], [1.195, 8.29, 15.762], [1.842, 11.375, 16.047], [6.102, 8.581, 16.034], [1.238, 2.067, 16.308], [5.372, 11.661, 16.404], [7.818, 6.508, 16.214], [3.591, 9.553, 16.532], [7.842, 0.166, 16.532], [3.724, 3.292, 16.409], [5.445, 5.317, 16.457], [1.46, 6.563, 17.886], [5.572, 9.599, 18.373], [1.383, 0.193, 18.346], [5.619, 3.365, 18.204], [3.85, 7.681, 18.266], [7.998, 10.71, 18.234], [3.888, 1.453, 18.263], [8.126, 4.569, 18.199], [3.184, 4.611, 18.772], [7.491, 7.682, 18.793], [3.286, 10.928, 18.915], [7.406, 1.464, 18.822], [5.674, 5.773, 19.022], [1.574, 8.974, 18.639], [5.694, 12.047, 19.023], [1.468, 2.657, 18.987], [7.733, 5.85, 20.58], [3.53, 8.998, 20.579], [7.797, 12.108, 20.537], [3.593, 2.729, 20.54], [1.758, 7.053, 20.706], [6.021, 10.207, 20.921], [1.839, 0.807, 20.899], [5.987, 3.912, 20.786], [1.122, 3.909, 21.336], [5.289, 7.079, 21.266], [1.084, 10.147, 21.234], [5.289, 0.778, 21.334], [3.557, 5.14, 21.374], [7.678, 8.23, 21.545], [3.514, 11.375, 21.564], [7.747, 1.967, 21.459], [5.455, 5.143, 23.235], [1.39, 8.281, 23.139], [5.443, 11.4, 23.41], [1.236, 2.004, 23.416]]}, "structure_relaxed_in_r2scan": {"lattice_angstrom": [[8.349, 0.0, 0.0], [0.0, 12.523, 0.0], [-1.042, 1.937, 39.485]], "species": ["Zr", "Zr", "Zr", "Zr", "Zr", "Zr", "Zr", "Zr", "Ni", "Ni", "Ni", "Ni", "Ni", "Ni", "Ni", "P", "Ni", "P", "Zr", "Zr", "Zr", "Zr", "Zr", "Zr", "Zr", "Ni", "Ni", "P", "Ni", "P", "P", "Zr", "P", "Zr", "In", "In", "In", "In", "In", "In", "P", "P", "P", "P", "P", "P", "In", "In", "In", "In", "In", "In", "P", "P", "P", "P", "P", "P", "In", "In", "In", "In", "In", "In", "P", "P", "P", "P", "P", "P", "In", "In", "In", "In", "In", "In", "P", "P", "P", "P", "P", "P", "In", "In", "In", "In", "In", "In", "P", "P", "P", "P", "P", "P", "In", "In", "In", "In", "In", "In", "P", "P", "P", "P", "P", "P", "In", "In", "In", "In", "In", "In", "P", "P", "P", "P", "P", "P", "In", "In", "In", "In", "In", "Zr", "Zr", "P", "Zr", "P", "In", "Zr", "P", "P", "P", "Zr", "Zr", "Ni", "Zr", "Zr", "Ni", "Zr", "Ni", "Ni", "P", "P", "Ni", "Ni", "Ni", "Ni", "Ni", "Ni", "Ni", "Ni", "Zr", "Zr", "Zr", "Zr", "Zr", "Zr", "Zr", "Ni", "Ni", "Ni", "Ni", "Zr", "Ni", "Ni", "Ni", "Ni", "Zr", "Zr", "Zr", "Zr", "Zr", "Zr", "Zr", "Zr", "Ni", "Ni", "Ni", "Ni", "Ni", "Ni", "Ni", "Ni", "Zr", "Zr", "Zr", "Zr", "Zr", "Zr", "Zr", "Zr", "Ni", "Ni", "Ni", "Ni", "Ni", "Ni", "Ni", "Ni"], "cartesian_positions_angstrom": [[0.588, 4.314, -16.347], [4.766, 1.226, -16.331], [0.628, 10.624, -16.261], [4.812, 7.554, -16.256], [8.231, 1.304, -15.749], [4.205, 4.523, -15.749], [8.408, 7.698, -15.62], [4.144, 10.828, -15.599], [6.734, 5.658, -15.661], [2.507, 8.809, -15.645], [2.459, 2.496, -15.509], [6.588, 11.888, -15.536], [2.018, 4.605, -14.214], [4.61, 2.542, -14.155], [0.285, 12.0, -14.077], [0.088, 5.742, -13.893], [4.488, 8.896, -13.941], [1.047, 2.665, -13.803], [2.715, 6.932, -13.639], [6.945, 3.633, -13.586], [6.898, 9.972, -13.458], [2.734, 0.652, -13.394], [6.0, 6.832, -13.394], [1.879, 9.917, -13.201], [6.043, 0.498, -13.216], [0.152, 7.828, -12.927], [4.438, 4.684, -13.119], [4.325, 11.034, -12.904], [0.153, 1.436, -12.238], [0.277, 11.721, -11.937], [4.408, 2.376, -11.981], [2.361, 3.964, -11.714], [4.042, 6.132, -11.46], [4.503, 8.668, -11.252], [1.495, 7.036, -10.84], [6.704, 2.224, -10.514], [6.592, 10.703, -10.463], [6.768, 6.399, -10.514], [2.189, 10.44, -10.24], [1.706, 1.629, -10.18], [2.066, 4.1, -9.077], [6.133, 8.48, -8.926], [6.315, 0.169, -8.892], [6.36, 4.286, -8.999], [2.014, 8.34, -8.725], [2.129, 12.342, -8.586], [4.306, 12.56, -7.312], [4.183, 4.18, -7.59], [4.155, 8.302, -7.307], [-0.056, 12.522, -7.283], [0.039, 4.169, -7.466], [-0.122, 8.355, -7.364], [4.188, 2.164, -5.931], [4.174, 6.179, -5.923], [4.187, 10.434, -5.888], [0.006, 2.128, -5.896], [-0.011, 6.237, -5.926], [-0.027, 10.417, -5.87], [6.262, 10.436, -4.428], [6.262, 2.087, -4.428], [6.262, 6.262, -4.428], [2.087, 10.436, -4.428], [2.087, 2.087, -4.428], [2.087, 6.262, -4.428], [6.262, 0.0, -2.952], [6.262, 4.174, -2.952], [6.262, 8.349, -2.952], [2.087, 0.0, -2.952], [2.087, 4.174, -2.952], [2.087, 8.349, -2.952], [0.0, 8.349, -1.476], [0.0, 12.524, -1.476], [0.0, 4.174, -1.476], [4.174, 8.349, -1.476], [4.174, 12.524, -1.476], [4.174, 4.174, -1.476], [0.0, 10.436, 0.0], [0.0, 2.087, 0.0], [0.0, 6.262, 0.0], [4.174, 10.436, 0.0], [4.174, 2.087, 0.0], [4.174, 6.262, 0.0], [2.087, 6.262, 1.476], [2.087, 10.436, 1.476], [2.087, 2.087, 1.476], [6.262, 6.262, 1.476], [6.262, 10.436, 1.476], [6.262, 2.087, 1.476], [2.087, 8.349, 2.952], [2.087, 0.0, 2.952], [2.087, 4.174, 2.952], [6.262, 8.349, 2.952], [6.262, 0.0, 2.952], [6.262, 4.174, 2.952], [4.174, 4.174, 4.428], [4.174, 8.349, 4.428], [4.174, 12.524, 4.428], [0.0, 4.174, 4.428], [0.0, 8.349, 4.428], [0.0, 0.0, 4.428], [4.12, 6.266, 5.851], [4.123, 10.421, 5.943], [4.163, 2.094, 5.885], [-0.024, 6.27, 5.93], [0.071, 10.423, 5.89], [0.068, 2.084, 5.939], [6.255, 2.001, 7.32], [6.163, 6.264, 7.332], [6.32, 10.382, 7.285], [2.167, 2.116, 7.482], [2.096, 6.304, 7.383], [2.049, 10.518, 7.534], [6.326, 4.126, 8.694], [6.068, 12.4, 8.761], [6.104, 8.35, 8.816], [2.144, 0.09, 9.024], [2.001, 8.288, 9.059], [2.243, 4.29, 9.004], [8.227, 0.813, 9.995], [7.997, 7.595, 10.342], [-0.03, 4.234, 10.356], [4.138, 9.177, 10.429], [4.489, 4.123, 10.472], [2.358, 6.368, 10.957], [5.93, 11.607, 11.224], [0.085, 10.892, 11.644], [2.611, 12.17, 11.663], [4.7, 1.29, 11.59], [5.195, 6.669, 11.874], [6.893, 2.478, 12.34], [1.134, 1.618, 12.324], [1.373, 8.213, 12.848], [2.187, 4.677, 13.008], [8.164, 5.824, 13.058], [7.259, 8.979, 13.061], [1.361, 10.364, 13.502], [3.853, 8.922, 13.579], [3.625, 2.627, 13.548], [5.364, 0.488, 13.65], [7.941, 12.475, 13.855], [2.481, 6.69, 13.76], [0.863, 3.07, 13.874], [5.746, 10.801, 13.93], [6.073, 4.289, 13.948], [2.043, 0.603, 14.08], [3.621, 11.396, 14.165], [6.032, 6.785, 14.261], [4.135, 5.198, 14.244], [7.796, 10.401, 15.406], [7.775, 4.1, 15.511], [3.767, 0.93, 15.64], [3.776, 7.225, 15.694], [6.165, 2.176, 15.759], [1.905, 5.07, 15.734], [1.181, 8.289, 15.75], [1.892, 11.384, 16.028], [6.091, 8.602, 16.006], [1.223, 2.044, 16.311], [5.382, 11.667, 16.396], [7.826, 6.516, 16.174], [3.604, 9.571, 16.567], [7.844, 0.153, 16.573], [3.729, 3.282, 16.418], [5.474, 5.335, 16.431], [1.453, 6.547, 17.905], [5.57, 9.619, 18.37], [1.372, 0.202, 18.377], [5.58, 3.365, 18.248], [3.87, 7.678, 18.264], [8.017, 10.705, 18.219], [3.87, 1.436, 18.255], [8.094, 4.57, 18.183], [3.178, 4.619, 18.729], [7.459, 7.702, 18.763], [3.286, 10.949, 18.913], [7.384, 1.493, 18.813], [5.672, 5.763, 19.03], [1.605, 8.97, 18.63], [5.72, 12.053, 18.995], [1.475, 2.66, 18.967], [7.733, 5.861, 20.552], [3.541, 9.02, 20.559], [7.781, 12.118, 20.538], [3.574, 2.748, 20.515], [1.767, 7.064, 20.712], [6.005, 10.217, 20.921], [1.816, 0.822, 20.924], [5.992, 3.927, 20.826], [1.111, 3.915, 21.315], [5.273, 7.092, 21.256], [1.088, 10.148, 21.199], [5.276, 0.777, 21.316], [3.538, 5.148, 21.348], [7.678, 8.238, 21.498], [3.481, 11.395, 21.596], [7.729, 1.969, 21.473], [5.396, 5.161, 23.24], [1.332, 8.291, 23.119], [5.441, 11.417, 23.373], [1.21, 2.032, 23.4]]}}], "notes_on_the_results": {"notes": ["in cells 1, 2 and 3 the two interfaces together are rich in the semiconductor's anions, as the search could choose among a face's endings and add atoms; a real contact with fewer to draw on could have another barrier", "in 2 of its 3 cells the two crystals have mixed, so the interface isn't abrupt: the barrier there is that of the mixed layer found, and not of the contact's own crystal and face, and the interface energy includes the heat of that reaction, as far as this thin cell and short search let it go", "the search could add or remove atoms at the chemical potentials given, as if from a reservoir, and the interface energy includes what that gained; had the two crystals been their only source, with pure elements left over, the same cells would give −0.13 J/m², or less if those elements reacted in turn"]}, "run_times": ["structure search with the learned potential PET-MAD, 4 runs (183 to 200 atoms): 1,038 to 1,912 s each on 16 vCPUs (AMD EPYC).", "r²SCAN relaxation in our DFT code, 2 runs (185 to 186 atoms): 464 to 955 s each on 16 vCPUs (AMD EPYC).", "r²SCAN single point in our DFT code (186 atoms): 339 s on 60 vCPUs (AMD EPYC).", "r²SCAN single point in our DFT code, 2 runs (185 to 200 atoms): 237 to 406 s each on 60 vCPUs (AMD EPYC, Intel Xeon).", "r²SCAN relaxation in our DFT code (200 atoms): 324 s on 60 vCPUs (AMD EPYC)."]}